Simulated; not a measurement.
{"formula": "BaRuPoO6", "space_group": "P312", "property": "refractive index and optical absorption", "method": {"name": "r²SCAN by independent particles, moved to HSE06's gap, without excitons, local fields, phonons or spin–orbit coupling", "program": "dft", "known_error": "We have no test on magnets, and in our tests on 54 other crystals with direct gaps over 1.2 eV, it missed the refractive index measured below the gap by 3% on average."}, "notes": ["In a magnet one shift for all transitions is crude, and those within an ion's own shell, which colour many such crystals, are missing. With Po, spin–orbit coupling could lower the edge by anything from almost nothing to about 1.2 eV, and no value from this spectrum is corrected for that. If p, d or f levels of Po form a band edge, spin–orbit coupling mixes them, which can brighten a weak or forbidden transition, though not one that parity forbids.", "Spin–orbit coupling, which is left out, may change the gap and this spectrum.", "The onsets share the error of HSE06's gap. In our one test on a magnet of a 4d or 5d metal HSE06's gap was about 2 eV wider than the measured one, and in 44 magnetic insulators of 3d metals it missed by 0.7 eV on average.", "The remaining notes are on the crystal's structure and ground state.", "Nearly all the compounds of Po from which the hull is built are copies of like elements' compounds, so a missing competing phase is likelier than usual.", "The magnetic orders were compared without spin–orbit coupling, which is strong on Ru, and can change which is lowest.", "r²SCAN can choose the wrong magnetic order, or give one to a crystal that really has none."], "caution": "The crystal's structure or ground state is in some doubt; see the notes after the results.", "structure": {"cell": {"a": 5.456, "c": 5.726}, "sites": [["Ba", "1a", 0, 0, 0], ["Ru", "1d", "1/3", "2/3", 0.5], ["Po", "1f", "2/3", "1/3", 0.5], ["O", "6l", 0.0267, 0.3883, 0.6942]], "relaxed_in": "r²SCAN", "starting_structure": "a guess, made by putting other elements into another crystal's structure, with its cell estimated from like compounds, by learned potentials and a fit to DFT's volumes"}, "values": {"refractive_index_at_long_wavelengths": 2.76, "electronic_permittivity": 7.78, "refractive_index_at_589_nm": 1.88, "refractive_index_at_589_nm_by_polarisation": {"across c": 1.64, "along c": 2.36}, "birefringence_at_long_wavelengths": 0.89, "birefringence_at_589_nm": 0.712, "abbe_number": null, "onset_of_direct_absorption_at_1_per_μm_eV": 1.6, "onset_above_band_gap_eV": 0.03, "onset_of_direct_absorption_at_10_per_μm_eV": 1.62, "direct_absorption_at_589_nm_per_μm": 56, "efficiency_of_an_ideal_solar_cell_0.5_μm_thick_by_direct_absorption_percent": 29.6}, "ground_state": {"method": "r²SCAN", "program": "dft", "energy_above_hull_meV_per_atom": 18, "magnetic_order": "antiferromagnetic"}, "notes_on_the_results": {"notes": ["Every transition is moved up by 0.53 eV, which makes the least direct gap 1.60 eV, as in HSE06. The band gap in HSE06 is 1.57 eV, and without phonons nothing is absorbed between the two.", "The transition across r²SCAN's least direct gap is weak: its Kane energy 2|p|²/m is 0.54 eV, as a mean over polarisations (0.78 across c and 0.07 along c). That is summed over the 2 transitions within about 0.03 eV of the lowest. No transition at that point up to 3.0 eV higher has a mean Kane energy of 1 eV. But absorption is strong just above that gap, so the transition across the least direct gap doesn't describe the edge.", "The polarisations' onsets lie close together: their spread, from where one reaches 1 per μm to where all do, is 0.02 eV.", "Up to 9 eV, the mean ε₂, smoothed by 0.1 eV, has peaks of 16 at 1.9 eV, 3.0 at 3.6 eV, 3.5 at 4.5 eV and 5.5 at 7.2 eV.", "Light of 589 nm lies above the direct gap, so the index there is the real part of a complex one, which we haven't tested and which can change fast with the wavelength. The mean index doesn't rise from 656 nm to 486, where it is 3.24 and 1.10, so it has no Abbe number.", "The mean indices, the absorption, its onsets and the efficiency are from n and k averaged over the three principal polarisations, whose permittivities are the eigenvalues of the complex tensor. The electronic permittivity is the mean of those eigenvalues in the static limit, and so needn't be the mean index squared. At 589 nm the three polarisations have indices of 1.64, 1.64 and 2.36, and coefficients 4πk/λ of 82, 82 and 3.5 per μm. Where the polarisations differ much, a real film or powder can be far from their mean, depending on its grains' size and orientation. Strong transitions at lower photon energies push at least one polarisation's ε₁ near or below zero there. Local fields and those transitions' lifetimes would move and weaken that resonance, so the values at this wavelength are only rough.", "Sunlight (AM1.5G) offers 26.6 mA/cm² above the band gap of 1.57 eV, of which a film 500 nm thick on a mirror, with no reflection at its front, absorbs 25.3. With only the radiative loss of a perfect absorber with that gap, a film's efficiency would be 29.6%.", "The remaining notes are on the crystal's structure and ground state.", "Without a U, the gap in r²SCAN of a compound with moments on an open d shell can be several times too narrow."]}, "run_times": {"this_property": ["HSE06 single point with band energies (18 atoms, 32 k-points, bands at 2 k-points, spin-polarised): 4.8 min on 16 vCPUs (Intel Xeon).", "r²SCAN single point with independent-particle optics, 2 runs (18 atoms, 196 k-points, spin-polarised): 55 s (1 k-point for the optics, 45 empty bands) and 16 min (81 empty bands, k·p interpolation between the k-points) on 16 vCPUs (Intel Xeon).", "Together these used 5.9 vCPU-hours."]}}